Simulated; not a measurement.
{"formula": "CoCr2O4", "space_group": "Fd-3m", "property": "quasiparticle band gap", "method": {"name": "G₀W₀ from r²SCAN, without phonons or spin–orbit coupling, but for the values that name the coupling", "program": "VASP 6.6.1", "known_error": "In our tests on 16 magnetic insulators of 3d metals, G₀W₀ from r²SCAN missed the measured gap, mostly an optical one, by 0.35 eV on average and by 1.1 at worst, and was usually too narrow."}, "notes": ["The least direct gap is taken within one spin.", "Excitations within a partly filled d shell can absorb light far below this gap.", "VASP gives the quasiparticle levels, in the ground state's magnetic order, and our own scripts extrapolate them in k-points and basis and interpolate them between k-points.", "Coordinates of k are in the reciprocal axes of the conventional cell.", "The remaining notes are on the crystal's structure and ground state.", "r²SCAN+U can choose the wrong magnetic order, or give one to a crystal that really has none."], "caution": "Some of these results are doubtful; see the notes after them.", "values": {"band_gap_eV": 2.69, "gap_type": "indirect, but nearly direct", "valence_top_at": "near k = (0.82, 0.51, 0.16)", "conduction_bottom_at": "near k = (0.95, 0, 0)", "least_direct_gap_eV": 2.74, "least_direct_gap_at": "near k = (0.95, 0, 0)", "numerical_error_eV": 0.08, "band_gap_with_spin_orbit_eV": 2.68, "band_gap_in_r²SCAN_eV": 1.71, "distance_between_the_two_spins'_valence_tops_eV": 1.26, "distance_between_the_two_spins'_conduction_bottoms_eV": 0.33, "quasiparticle_weight_at_valence_top": 0.66, "quasiparticle_weight_at_conduction_bottom": 0.7}, "measured": ["Measured: band gap 2.5 eV (single crystal, 10 K, optical conductivity onset from reflectivity)."], "structure": {"origin_choice": 2, "cell": {"a": 8.351}, "sites": [["Co", "8a", 0.125, 0.125, 0.125], ["Cr", "16d", 0.5, 0.5, 0.5], ["O", "32e", 0.2619, 0.2619, 0.2619]], "relaxed_in": "r²SCAN+U (U = 2.3 eV on Co and 1 eV on Cr)", "starting_structure": "a measured one from the Crystallography Open Database"}, "ground_state": {"method": "r²SCAN+U", "program": "our DFT code", "energy_above_hull_meV_per_atom": 0, "band_gap_eV": 2.66, "magnetic_order": "ferrimagnetic"}, "notes_on_the_results": {"notes": ["The d orbitals of Co and Cr are filled as in the ground state, but neither r²SCAN nor G₀W₀ has a U.", "Both edges belong to the majority spin.", "Other k-points, in another valley or along a flat band, lie so near an edge in energy that whether the gap is direct is too close to tell.", "The valence top of the majority spin lies 1.26 eV above the other spin's, and the conduction bottom of the majority spin lies 0.33 eV below the other spin's. The two bottoms lie 0.32 eV apart in r²SCAN+U and 0.28 eV apart in r²SCAN.", "By their charge within the atoms' spheres, at the nearest k-points that were calculated, the states at the top are 56% Co d, 23% Cr d and 13% O p, and those at the bottom 39% Cr d and 32% Co d. Those at the other spin's bottom are 74% Cr d. In these runs r²SCAN's own gap is 1.71 eV. The electrons' permittivity ε∞, in the RPA on r²SCAN's orbitals, is 5.8 on the finest mesh, and 6.9 on the one before. The quasiparticles' weights Z are 0.66 at the top and 0.70 at the bottom.", "Convergence: meshes of 4 and 32 k-points, with the screening and the empty bands cut off at 100 eV, put the two edge states 2.94 eV apart. Extrapolating the mesh changes that by 0.00 eV, and extrapolating the basis by −0.25 eV. These steps are numerical, and only their sum is G₀W₀'s gap. The basis's effect was found on a coarse mesh, with cutoffs of up to 380 eV, and carried to these states by a fit on their orbitals. The gap's numerical error is about ±0.08 eV, mostly from the basis. The error of the conduction bottoms' distance is about ±0.08 eV.", "With spin–orbit coupling and the spins along c, the gap is 2.68 eV and the two spins' conduction bottoms lie 0.33 eV apart. The shifts are those of like states in self-consistent r²SCAN+U, at the edges' k-points and others near them in energy. That run has a U of 4 eV, starts from the collinear filling of the d orbitals, and tries no other."]}, "run_times": {"this_property": ["Our DFT code, r²SCAN+U single point with band energies (14 atoms, 7×7×7 k-mesh, bands at 2 k-points, spin-polarised): 15 s on 4 vCPUs (AMD EPYC)."]}}